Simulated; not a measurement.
{"formula": "CaNiAsN", "space_group": "P4/nmm", "property": "relaxed structure and formation energy", "method": {"name": "r²SCAN", "program": "dft", "known_error": "On magnetic metals in our tests, it missed measured formation enthalpies by 0.08 eV per atom and volumes by 2% on average. Its competing phases and elements may have used any of our builds. Put on one zero, their energies agreed within 0.13 meV per atom in nine of ten, but about one magnetic run in fifty ended in another state."}, "notes": ["A learned potential took the relaxation's first steps, and DFT finished it. No distortion of lower symmetry was looked for, except any that an order of spins or orbitals brings, so the crystal may be unstable against one.", "The hull is built from a list of measured and predicted phases of these elements, in the same method. Most of those were relaxed by a learned potential and then loosely by DFT, which in a few left the potential's cell as it was.", "In our tests the cohesive energies of 22 transition metals missed by 0.4 eV per atom on average, and a compound carries its elements' errors in proportion.", "The states at the Fermi level are averaged over about 0.1 eV.", "Our list of phases has no other structure of this formula, so none was compared."], "caution": "Some of these results are doubtful; see the notes after them.", "values": {"formation_energy_eV_per_atom": -0.764, "energy_above_hull_meV_per_atom": 0, "cohesive_energy_eV_per_atom": 4.36, "band_gap_eV": 0.0, "states_at_fermi_level_per_eV_per_atom": 0.29, "unenhanced_sommerfeld_coefficient_mJ_per_K2_per_mol_of_atoms": 0.68, "density_g_per_cm3": 5.28, "volume_Å3_per_atom": 14.76, "magnetic_order": "antiferromagnetic", "kind_of_order_is_decided_in_this_method": false, "net_moment_μB_per_formula_unit": 0.0, "dimensions_of_bonding": 3, "is_polar": false, "nearest_neighbours_Å": {"As–N": 1.8, "Ni–As": 2.31, "Ca–N": 2.34}, "neighbours": {"Ca": "5 N (1 at 2.34 and 4 at 2.61 Å) and 4 As at 3.14 Å", "Ni": "4 As at 2.31 Å and 4 Ni at 2.61 Å [NiAs₄ tetrahedron]", "As": "1 N at 1.80 Å, 4 Ni at 2.31 Å and 4 Ca at 3.14 Å", "N": "1 As at 1.80 Å and 5 Ca (1 at 2.34 and 4 at 2.61 Å)"}, "shortest_distances_of_other_pairs_Å": {"Ca–Ca": 3.53, "Ca–Ni": 3.65}, "lowest_mixture_of_other_formulas": [{"formula": "Ca2AsN3", "space_group": "Cmce", "share_of_atoms": 0.45, "formation_energy_eV_per_atom": -0.808, "structure_is_by_analogy": true}, {"formula": "CaNi2As2", "space_group": "I4/mmm", "share_of_atoms": 0.25, "formation_energy_eV_per_atom": -0.726, "structure_is_from": "the Materials Project"}, {"formula": "CaNi5As3", "space_group": "Cmcm", "share_of_atoms": 0.225, "formation_energy_eV_per_atom": -0.536, "structure_is_by_analogy": true}, {"formula": "CaNiN", "space_group": "P4_2/mmc", "share_of_atoms": 0.075, "formation_energy_eV_per_atom": -0.76, "structure_is_from": "the Materials Project"}], "energy_above_that_mixture_meV_per_atom": -42}, "structure": {"origin_choice": 2, "cell": {"a": 3.684, "c": 8.697}, "sites": [["Ca", "2c", 0.25, 0.25, 0.363], ["Ni", "2a", 0.75, 0.25, 0], ["As", "2c", 0.25, 0.25, 0.8392], ["N", "2c", 0.25, 0.25, 0.6317]], "relaxed_in": "r²SCAN", "before_relaxation": {"source": "a guess, made by putting other elements into another crystal's structure, and relaxing or resizing it with learned potentials", "space_group": "P4/nmm", "origin_choice": 2, "cell": {"a": 3.709, "c": 8.674}, "sites": [["Ca", "2c", 0.25, 0.25, 0.363], ["Ni", "2a", 0.75, 0.25, 0], ["As", "2c", 0.25, 0.25, 0.8408], ["N", "2c", 0.25, 0.25, 0.6324]]}}, "notes_on_the_results": {"notes": ["Through its 5 N, Ca shares edges with 8 Ca, and corners with 4 Ca (Ca–N–Ca 178°). That count leaves out Ni and As.", "The formation energy is relative to fcc Ca, ferromagnetic fcc Ni, black As (not its usual form) and N₂ molecules.", "The relaxed crystal is itself among the listed phases, one built by analogy with a form of CaNiPN.", "The magnetic order is undecided, since the lowest states are too close to rank with confidence. DFT often gives a metal weak moments that the real one lacks, so this one's may not be real.", "Its electrons could fill whole bands, but these overlap the next by at least 1.22 eV.", "Without a U, r²SCAN may turn an insulating nitride with moments into a metal: in our tests HSE06 opened a gap of over 0.3 eV in 12 of 40 such metals."]}, "run_times": {"relaxation_and_ground_state": ["The learned potential PET-OMat, first guess at the structure, which DFT may not use (8 atoms): 7 s on 4 vCPUs (Intel Xeon).", "r²SCAN single point, 8 runs: from 9 s (8 atoms, 72 k-points, spin-polarised) to 28 s (8 atoms, 726 k-points, spin-polarised) on 4 vCPUs (AMD EPYC), summing to 2.3 min.", "r²SCAN single point, 5 runs (16 atoms, spin-polarised): from 10 s (128 k-points, light settings) to 17 s (392 k-points) on 16 vCPUs (AMD EPYC), summing to 61 s.", "r²SCAN relaxation, 2 runs (spin-polarised, 5 steps): 11 s (8 atoms, 294 k-points) and 28 s (16 atoms, 392 k-points) on 16 vCPUs (AMD EPYC).", "r²SCAN single point with band energies (16 atoms, 392 k-points, bands at 124 k-points, spin-polarised): 33 s on 16 vCPUs (AMD EPYC).", "Together these used 45 vCPU-minutes."]}}